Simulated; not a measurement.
{"formula": "FePt5Cu4", "space_group": "P4/mmm", "property": "plasma frequency and Fermi velocity", "method": {"name": "r²SCAN", "program": "The DFT code and BoltzTraP2 26.3.1", "known_error": "In our tests on 28 metals, its plasma frequencies missed the measured ones by 13% in the median and were mostly too high, most of all in the magnets Fe and FeSn, at 1.7 and 2.6 times the measured."}, "notes": ["BoltzTraP2 interpolated the bands from 612 irreducible k-points. The sums over the Fermi surface are at 300 K, without spin–orbit coupling. The plasma frequency is Drude's, unscreened. All electrons are taken to have one mean free path λ, which isn't calculated. Correlations that make electrons heavier are left out.", "These are the figures of the magnetic order that is given, and can change much with that order.", "The remaining notes are on the crystal's structure and ground state.", "r²SCAN puts the magnetic metals Cr, Fe and Co too low in energy beside many of their compounds, so one that has been made can seem unstable, most of all where that element is among its competing phases.", "r²SCAN can give a metal moments that are too large, or that the real one lacks, and can choose the wrong order."], "values": {"plasma_frequency_eV": 5.84, "rms_fermi_velocity_1e5_m_per_s": 5.62, "resistivity_times_mean_free_path_1e-16_ohm_m2": 8.84, "lowest_plasma_frequency_eV": 2.38, "highest_plasma_frequency_eV": 6.95, "resistivity_times_mean_free_path_along_best_axis_1e-16_ohm_m2": 6.2, "resistivity_times_mean_free_path_along_worst_axis_1e-16_ohm_m2": 58.2}, "structure": {"cell": {"a": 2.758, "c": 17.82}, "sites": [["Fe", "1a", 0, 0, 0], ["Pt", "1d", 0.5, 0.5, 0.5], ["Pt", "2h", 0.5, 0.5, 0.1005], ["Pt", "2h", 0.5, 0.5, 0.301], ["Cu", "2g", 0, 0, 0.2023], ["Cu", "2g", 0, 0, 0.4006]], "relaxed_in": "r²SCAN", "starting_structure": "a calculated one from the Alexandria database"}, "ground_state": {"method": "r²SCAN", "program": "dft", "energy_above_hull_meV_per_atom": 31, "magnetic_order": "antiferromagnetic"}, "notes_on_the_results": {"notes": ["The plasma frequency is 6.95 eV in the ab plane and 2.38 along c, with a root mean square of 5.84. On their own k-mesh, these sums have 0.56 states per eV and atom at the Fermi level.", "The resistivity times λ is 6.20 × 10⁻¹⁶ Ω m² in the ab plane and 58.2 along c, with a harmonic mean of 8.84."]}, "run_times": {"this_property": ["r²SCAN single point with band energies, 13 runs (20 atoms, 324 k-points, spin-polarised): from 35 s (bands at 49 k-points) to 97 s (bands at 204 k-points) on 16 vCPUs (AMD EPYC), summing to 16 min.", "BoltzTraP2, band interpolation and Boltzmann transport, 4 runs (20 atoms): from 14 s (60 bands, 49 irreducible k-points) to 24 s (62 bands, 260 irreducible k-points) on 4 vCPUs (Intel Xeon), summing to 74 s.", "Together these used 4.3 vCPU-hours."]}}